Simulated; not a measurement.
{"formula": "BiInO3", "space_group": "C2/c", "property": "band gap", "method": {"name": "HSE06, without phonons or spin–orbit coupling, but for the values that name the coupling", "program": "dft", "known_error": "In our tests on 56 compounds of Tl, Pb or Bi, HSE06 without spin–orbit coupling missed the measured gap by 0.5 eV on average, and was usually too wide."}, "notes": ["HSE06's band edges were sought on its k-mesh, at points where the ground state's bands lie at or near their edges, and where its own levels pointed to a narrower gap. So a place that symmetry doesn't fix is usually taken from those bands, and is only rough.", "The change that spin–orbit coupling makes to the gap is from HSE06 made self-consistent with it.", "In our tests on 16 gaps under 4 eV, HSE06 with the coupling was 0.2 eV narrower than measured on average, and it can be 1 eV narrower in an ionic crystal.", "Coordinates of k are in the reciprocal axes of the conventional cell."], "values": {"band_gap_eV": 4.18, "gap_type": "indirect", "valence_top_at": "near k = (0.92, 0.3, 0.19)", "conduction_bottom_at": "zone-boundary point k = (1, 0, 0)", "least_direct_gap_eV": 4.22, "least_direct_gap_at": "zone-boundary point k = (1, 0, 0)", "band_gap_with_spin_orbit_eV": 3.95, "gap_type_with_spin_orbit": "indirect, but nearly direct", "least_direct_gap_with_spin_orbit_eV": 3.98}, "structure": {"cell": {"a": 10.071, "b": 5.975, "c": 10.284, "beta": 108.75}, "sites": [["Bi", "8f", 0.1358, 0.1796, 0.6345], ["In", "4c", 0.25, 0.25, 0], ["In", "4e", 0, 0.2477, 0.25], ["O", "8f", 0.0799, 0.1714, 0.081], ["O", "8f", 0.1489, 0.0361, 0.8307], ["O", "8f", 0.1651, 0.4586, 0.3674]], "relaxed_in": "r²SCAN", "starting_structure": "a calculated one from the Alexandria database"}, "ground_state": {"method": "r²SCAN", "program": "dft", "energy_above_hull_meV_per_atom": 30, "band_gap_eV": 3.44, "band_gap_with_spin_orbit_eV": 3.21, "magnetic_order": "none"}, "notes_on_the_results": {"notes": ["The remaining notes are on the crystal's structure and ground state.", "The crystal's relaxation began in space group Cc with 20 atoms in the primitive cell, and ended within 0.03 Å of the higher symmetry of space group C2/c."]}, "run_times": {"this_property": ["HSE06 single point with band energies, 2 runs (20 atoms): 22 s (15 k-points, bands at 2 k-points) and 32 s (24 k-points, bands at 5 k-points) on 16 vCPUs (AMD EPYC).", "HSE06+SOC single point with band energies (20 atoms, 15 k-points, bands at 2 k-points): 2.5 min on 32 vCPUs (AMD EPYC).", "Together these used 96 vCPU-minutes."]}}